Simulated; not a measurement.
{"formula": "LaIrPdGe2", "space_group": "P4/nmm", "property": "Bader charges", "method": {"name": "r²SCAN, with Bader's analysis of the density", "program": "our DFT code", "known_error": "In our tests on over 100 crystals, our DFT code's and VASP's mean charges of an element differed by 0.01 e in the median, and by about 0.3 e at most, in perchlorates, where our DFT code's match a calculation with all the electrons."}, "notes": ["Sites are numbered by element in the order of the structure's list, and are given only where an element's atoms differ by 0.05 e or more.", "A Bader charge is not an oxidation state: in a salt it's usually smaller, and in an alloy it also counts how the atoms share the space.", "Our own script averages the atoms' charges, and gives any maximum of the density on a bond between two like atoms of a non-metal or metalloid to those atoms.", "Electrons between the atoms, as in an electride, count as an atom's unless the density has a maximum there.", "The values leave out spin–orbit coupling."], "structure": {"origin_choice": 2, "cell": {"a": 4.405, "c": 9.892}, "sites": [["La", "2c", 0.25, 0.25, 0.2574], ["Ir", "2c", 0.25, 0.25, 0.6223], ["Pd", "2a", 0.75, 0.25, 0], ["Ge", "2b", 0.75, 0.25, 0.5], ["Ge", "2c", 0.25, 0.25, 0.8681]], "relaxed_in": "r²SCAN", "starting_structure": "a calculated one from the Open Quantum Materials Database"}, "values": {"mean_charges_e": {"La": 1.63, "Ir": -1.28, "Pd": -0.59, "Ge": 0.12}, "charges_of_unlike_sites_e": {"Ge1": 0.22, "Ge2": 0.02}, "mean_basin_volumes_Å3": {"La": 20.9, "Ir": 23.0, "Pd": 19.8, "Ge": 16.1}}, "ground_state": {"method": "r²SCAN", "program": "our DFT code", "energy_above_hull_meV_per_atom": 0, "magnetic_order": "none"}, "run_times": {"this_property": ["Our DFT code, r²SCAN single point with Bader charges (10 atoms, 486 k-points): 37 s on 4 vCPUs (AMD EPYC)."]}}